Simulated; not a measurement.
{"formula": "CoMo2S4", "space_group": "C2/c", "property": "spontaneous polarisation and its reversal", "method": {"name": "the symmetry of the structure as r²SCAN relaxed it, within 0.03 Å", "program": "dft", "known_error": "A shallow polar well can be lost in this method, as that of SbSI, a real ferroelectric, was in our tests."}, "notes": ["The remaining notes are on the crystal's structure and ground state.", "A measured crystal that otherwise matches it is reported with a distortion to a lower symmetry, which the calculated one lacks.", "r²SCAN's large moments can open a gap in a chalcogenide or pnictide of Fe, Co or Ni that is really a metal, as FeSe is, though a real gap may also be over twice as wide.", "r²SCAN can choose the wrong magnetic order, or give one to a crystal that really has none.", "r²SCAN puts the magnetic metals Cr, Fe and Co too low in energy beside many of their compounds, so this crystal's energy above the hull may be too high."], "values": {"spontaneous_polarisation_μC_per_cm2": 0}, "structure": {"cell": {"a": 11.877, "b": 6.583, "c": 12.806, "beta": 115.98}, "sites": [["Co", "8f", 0.2395, 0.1257, 0.2466], ["Mo", "8f", 0.0912, 0.1528, 0.9928], ["Mo", "8f", 0.0993, 0.4014, 0.494], ["S", "8f", 0.0189, 0.1279, 0.1363], ["S", "8f", 0.0408, 0.3809, 0.6497], ["S", "8f", 0.2334, 0.131, 0.884], ["S", "8f", 0.2467, 0.38, 0.3935]], "relaxed_in": "r²SCAN", "starting_structure": "a measured one from the Crystallography Open Database"}, "ground_state": {"method": "r²SCAN", "program": "dft", "energy_above_hull_meV_per_atom": 75, "magnetic_order": "antiferromagnetic"}, "notes_on_the_results": {"notes": ["The polar starting structure relaxes into one that isn't polar, and so has nothing to reverse.", "The remaining notes are on the crystal's structure and ground state.", "The crystal's relaxation began in space group Cc with 28 atoms in the primitive cell, and ended within 0.03 Å of the higher symmetry of space group C2/c."]}}